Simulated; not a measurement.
{"formula": "Cs2KNbBr6", "space_group": "C2/m", "property": "band gap", "method": {"name": "HSE06, without phonons or spin–orbit coupling", "program": "dft", "known_error": "In our one test on a magnet of a 4d or 5d metal HSE06's gap was about 2 eV wider than the measured one, and in 44 magnetic insulators of 3d metals it missed by 0.7 eV on average."}, "notes": ["The least direct gap is taken within one spin.", "Coordinates of k are in the reciprocal axes of the conventional cell.", "The remaining notes are on the crystal's structure and ground state.", "r²SCAN+rVV10 can choose the wrong magnetic order, or give one to a crystal that really has none."], "structure": {"cell": {"a": 13.817, "b": 7.853, "c": 8.242, "beta": 125.31}, "sites": [["Cs", "4i", 0.2474, 0, 0.7487], ["K", "2a", 0, 0, 0], ["Nb", "2d", 0, 0.5, 0.5], ["Br", "4i", 0.2707, 0, 0.2142], ["Br", "8j", 0.0317, 0.2639, 0.3067]], "relaxed_in": "r²SCAN+rVV10", "starting_structure": "a calculated one from the Open Quantum Materials Database"}, "values": {"band_gap_eV": 1.56, "gap_type": "indirect", "valence_top_at": "zone-boundary point k = (1, 0, 0)", "conduction_bottom_at": "Γ", "least_direct_gap_eV": 1.75, "least_direct_gap_at": "zone-boundary point k = (0, 0, 0.5)"}, "ground_state": {"method": "r²SCAN+rVV10", "program": "dft", "energy_above_hull_meV_per_atom": 46, "band_gap_eV": 0.43, "magnetic_order": "ferromagnetic", "kind_of_order_is_decided_in_this_method": false}, "notes_on_the_results": {"notes": ["Both edges belong to the majority spin.", "The remaining notes are on the crystal's structure and ground state.", "The crystal's relaxation began in space group Fm-3m with 10 atoms in the primitive cell, and didn't keep that symmetry."]}, "run_times": {"this_property": ["HSE06 single point with band energies (10 atoms, 3×3×3 k-mesh, bands at 5 k-points, spin-polarised): 62 s on 16 vCPUs (Intel Xeon)."]}}